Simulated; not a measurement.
{"series": "The residual resistivity of aluminides with Nb on sites of Al, about 6 for each 100 of all the crystal's sites", "what_changes": "the host", "about": "These values are gathered from the members' own records, and the series may have further members that aren't given here. A pair of members is compared in the methods that have both. The methods disagree on it if two put it in opposite orders, each by more than any stated margin, and it's otherwise too close to tell if one is within that margin. Signs are counted likewise. A percentage is null where the mean size is within the margin. Agreement between methods doesn't show that they're right.", "quantities": [{"quantity": "the residual resistivity, in µΩ·cm", "methods_and_checks": ["The Kubo–Greenwood formula on plane-wave DFT in VASP, with our own extrapolation from an added scattering rate η to none, in three random supercells of about 200 sites, with their atoms at rest after relaxations by a learned potential and then PBEsol. The cells' scatter leaves a value unsure by several per cent or more, in all the methods alike, so close members' order is unsure. We didn't calculate whether a crystal would hold so much disorder. We compared about 680 of our results with about 3 defects for each 100 sites, in PBEsol, with the dilute limit by another method and program, which they needn't match exactly. In hosts with ample carriers, about 530 defects with no spin gave a median of 0.99 times that limit, with four fifths between 0.78 and 1.22 times, and all between 0.3 and 2.5. Another 70 weak scatterers, whose limit is under 5 µΩ·cm, gave 0.8 to 2.3 times, and 34 that were run with spin 0.2 to 1.9. In semimetals and other hosts with few carriers, 46 gave 0.1 to 3.3 times. That leaves out the cases that we call unresolved and ten whose guests lay in another place, and no larger amount was compared. The functionals share these errors, so their spread is no bound on them. This method narrowly passed its lab check on crystals. r²SCAN (or PBEsol, for three with moments) was off by a factor of 1.32 on average, where our limit for passing is 1.35, against the measured residual resistivities of 21 crystals with 2 to 26% of vacancies or solutes. It gave 0.6 to 1.3 times the measured value, but 3.5 times for one nitride whose perfect crystal is unstable. It put in the right order all ten pairs that differ only in amount, and whose measured values differ by over 20%. None had interstitials or exchanged atoms, and none was of NiAl, TiN, Ru, Mo, Rh or Ir."], "members": [{"member": "CuAl2 (θ phase), with 6.2 for each 100 of all its sites, which is 9% of its Al sites", "r²SCAN": 83.9, "PBEsol": 81.9, "LDA": 81.2}, {"member": "NiAl (CsCl type), with 6.1 for each 100 of all its sites, which is 12% of its Al sites", "note": "Its moments began parallel, and its electrons' spins never flip. Unaligned moments or spin–orbit coupling could raise the value. r²SCAN tends to overestimate metals' moments. ", "PBEsol": 74.4, "r²SCAN": 71.5, "LDA": 74.7}, {"member": "RuAl (CsCl type), with 6.1 for each 100 of all its sites, which is 12% of its Al sites", "r²SCAN": 28.1, "PBEsol": 28.0, "LDA": 28.1}], "agreement": {"margin": 2.0, "all methods": {"on_each_member's_sign": {"agree": 3, "disagree": 0}, "on_each_pair's_order": {"agree": 3, "disagree": 0}}, "PBEsol against r²SCAN": {"on_each_member's_sign": {"agree": 3, "disagree": 0}, "on_each_pair's_order": {"agree": 3, "disagree": 0}, "mean_difference": 0.267, "mean_absolute_difference_as_percent_of_the_mean_size": 2.7, "mean_absolute_difference_in_changes_between_members_as_percent_of_their_mean_size": 8.8}, "LDA against r²SCAN": {"on_each_member's_sign": {"agree": 3, "disagree": 0}, "on_each_pair's_order": {"agree": 3, "disagree": 0}, "mean_difference": 0.167, "mean_absolute_difference_as_percent_of_the_mean_size": 3.2, "mean_absolute_difference_in_changes_between_members_as_percent_of_their_mean_size": 10.6}}}]}